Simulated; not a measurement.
{"formula": "Ba4Ti3O10", "space_group": "Fmm2", "property": "point defect", "of": {"defect": "interstitial H"}, "method": {"name": "HSE06 supercell at one k-point, with the atoms held where r²SCAN left them after a search in PBEsol, and corrected for its size", "program": "VASP 6.6.1, with our DFT code for the band gap and the permittivities, and pydefect 0.10.1 for the correction", "known_error": "Hydrogen's levels were 0.09 eV from measured ones on average in eight semiconductors, though in wide gaps it came out deep where a shallow state is also seen."}, "notes": ["Charges from +1 to −1 were calculated, in a supercell of 85 atoms whose images lie 9.0 Å apart. There, at one mean-value k-point, away from Γ, VASP relaxed eleven defect structures with PBEsol, and then, with r²SCAN, the best at each charge that the defect held. A relaxation stops, often at its first step in the second functional, once it is predicted to gain under 4 meV more in the first or 8 meV in the second, and that gain is counted. One that runs out of steps may have up to 50 meV left. The size correction (after Kumagai and Oba) uses a static permittivity of 29 to 44 by axis.", "Only its likeliest places were calculated, so a lower one may have been missed. Only the nearest neighbours are listed, so longer bonds may be left out.", "In such a compound of Ti, HSE06's gap may be too wide as well as too narrow, and the levels' depths err with it.", "The remaining notes are on the crystal's structure and ground state.", "The gap in r²SCAN is typically 20 to 30% too narrow, by our tests."], "structure": {"cell": {"a": 5.701, "b": 29.168, "c": 5.722}, "sites": [["Ba", "8c", 0, 0.0677, 0], ["Ba", "8c", 0, 0.2016, 0.0016], ["Ti", "4a", 0, 0, 0.4855], ["Ti", "8c", 0, 0.1374, 0.4879], ["O", "8c", 0, 0.068, 0.5158], ["O", "8c", 0, 0.2036, 0.5152], ["O", "8d", 0.244, 0, 0.2691], ["O", "16e", 0.2446, 0.1369, 0.2669]], "relaxed_in": "r²SCAN", "starting_structure": "a calculated one from the Materials Project"}, "values": {"host_band_gap_eV": 3.84, "stable_charges": [1, -1], "transition_levels": [{"charges": "+1/-1", "above_valence_band_eV": 3.27, "below_conduction_band_eV": 0.57}]}, "ground_state": {"method": "r²SCAN", "program": "our DFT code", "energy_above_hull_meV_per_atom": 3, "magnetic_order": "none"}, "notes_on_the_results": {"notes": ["VASP then ran HSE06 on four of the defect's structures and on the perfect cell, with the atoms held. Those are the states that were stable in r²SCAN or might become so, and the hybrid hasn't tested any other charge. The valence-band top is the perfect cell's highest level, moved by r²SCAN's step from its k-point to the true top, and the gap of 3.8 eV is HSE06's by our DFT code.", "As the Fermi level rises through the gap, the defect's charge goes from +1 to −1. (+1/−1) lies 3.27 eV above the valence-band top and 0.57 eV below the conduction-band bottom. It takes more than one electron at once (negative U), and there the charge 0 lies 0.27 eV higher.", "Counting from the valence-band top, the study from r²SCAN's energies, in the same gap, has (+1/−1) at 3.19 eV.", "At a charge of +1, it has 1 O at 0.97 Å. At a charge of −1, it has 4 Ba at 2.41 Å and 4 O at 2.58 to 2.62 Å."]}, "run_times": {"this_property": ["Our DFT code, r²SCAN single point (17 atoms, 40 k-points): 17 s on 4 vCPUs (AMD EPYC).", "Our DFT code, HSE06 single point with band energies (17 atoms, 49 k-points, bands at 4 k-points): 2.2 min on 16 vCPUs (AMD EPYC).", "Our DFT code, r²SCAN single point with band energies (17 atoms, 81 k-points, bands at 4 k-points): 24 s on 4 vCPUs (AMD EPYC).", "Our DFT code, r²SCAN DFPT Γ-point phonons, permittivity and Born charges with their ground state (17 atoms, 60 k-points, further k-points of its own for the field's response): 45 s on 16 vCPUs (AMD EPYC).", "pydefect, finite-size charge corrections, 17 runs: 2 to 6 s each on 4 vCPUs (AMD EPYC), summing to 52 s.", "Its runs, timed or not, include those on the perfect crystal, and the semilocal search for the defect's structures."]}}